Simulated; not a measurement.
{"formula": "MgRhCu2", "space_group": "P4/mmm", "property": "orbital make-up of the electronic states", "method": {"name": "r²SCAN, with Löwdin's projections of the states", "program": "our DFT code", "known_error": "In our tests on 61 crystals, our DFT code and VASP agreed within 0.05 eV on a centre and 1 point on a share nine times in ten, but another choice of orbitals often changes a share by 10 to 60% of itself, and typically moves a centre by 0.1 eV, or by 0.3 for an early metal's d and 0.7 for a metal's p."}, "notes": ["Our DFT code projects the states on free atoms' orbitals, made orthogonal by Löwdin's method, and our own script averages over energy, so counts and shares are approximate.", "A shell's centre is the mean energy of the middle 80% of its filled states, over all its element's atoms, and its marks are the means around their 10% and 90% points. Its count includes its share of the bonds, so a formally empty shell has one too.", "Energies are from the Fermi level, and states are counted down to −12 eV. A shell may have gaps between its marks, so its centre is a mean and needn't be a level. Weight in a distant band can pull a mark far out, and the centre too.", "Densities of states are of both spins, and are converged to about 5%, except beside narrow peaks and in dips. Those at the Fermi level are averaged over about 0.1 eV, so beside a steep edge they take in its tail.", "The rest of the states lies in shells that aren't named, such as most elements' outer s, or in no orbital, as between the atoms. Most metals' empty p shells aren't projected on, so their neighbours' counts and shares take in part of that weight."], "values": {"filled_shells": {"Rh 4d": {"electrons_per_atom": 8.8, "centre_eV": -2.04, "lower_mark_eV": -4.1, "upper_mark_eV": -0.6}, "Cu 3d": {"electrons_per_atom": 9.8, "centre_eV": -2.67, "lower_mark_eV": -3.8, "upper_mark_eV": -1.3}}, "states_at_the_fermi_level_per_eV_per_atom": 0.53, "mean_states_per_eV_per_atom_in_ranges_from_the_fermi_level": {"−1.5 to 0 eV": 1.27, "−0.3 to 0 eV": 0.66, "0 to 0.3 eV": 0.36, "0 to 1.5 eV": 0.25}, "shares_at_the_fermi_level_percent": {"Rh 4d": 51, "Cu 3d": 18, "the rest": 31}, "states_at_the_fermi_level_per_eV_per_atom_of_its_element": {"Rh 4d": 1.09, "Cu 3d": 0.19}}, "structure": {"cell": {"a": 3.702, "c": 3.861}, "sites": [["Mg", "1a", 0, 0, 0], ["Rh", "1c", 0.5, 0.5, 0], ["Cu", "2e", 0, 0.5, 0.5]], "relaxed_in": "r²SCAN", "starting_structure": "a calculated one from the Alexandria database"}, "ground_state": {"method": "r²SCAN", "program": "our DFT code", "energy_above_hull_meV_per_atom": 46, "magnetic_order": "none"}, "notes_on_the_results": {"notes": ["Within 1.5 eV of the Fermi level the density of states, per eV and atom and averaged over about 0.1 eV, is highest (2.44) at −1.40 eV. It stays above half of that from −1.68 to −0.83 eV, which reaches beyond those 1.5 eV. Within 1.5 eV of the Fermi level it is lowest (0.20) at +1.10 eV."]}, "run_times": {"this_property": ["Our DFT code, r²SCAN single point with density of states (4 atoms, 900 k-points, 5,508-point k-mesh for the density of states): 19 s on 4 vCPUs (AMD EPYC)."]}}